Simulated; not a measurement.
{"formula": "Mn2Pd3Pt", "space_group": "Cmmm", "property": "altermagnetism and spin splitting", "method": {"name": "r²SCAN", "program": "our DFT code", "known_error": "Its classing of a given order agreed with a second analysis for all 137 antiferromagnets in our tests, so it is as sure as the calculated order and structure."}, "notes": ["The values leave out spin–orbit coupling.", "The remaining notes are on the crystal's structure and ground state.", "r²SCAN can give a metal moments that are too large, or that the real one lacks, and can choose the wrong order.", "r²SCAN's large moments on Mn made several metals' volumes over 5% too large in our tests."], "values": {"is_altermagnet": false, "largest_spin_moment_within_a_sphere_μB": 4.14}, "structure": {"cell": {"a": 3.938, "b": 11.841, "c": 3.83}, "sites": [["Mn", "4i", 0, 0.3389, 0], ["Pd", "2c", 0.5, 0, 0.5], ["Pd", "4j", 0, 0.1695, 0.5], ["Pt", "2a", 0, 0, 0]], "relaxed_in": "r²SCAN", "starting_structure": "a calculated one from the Alexandria database"}, "ground_state": {"method": "r²SCAN", "program": "our DFT code", "energy_above_hull_meV_per_atom": 27, "magnetic_order": "antiferromagnetic"}, "repeats": [{"of": "an analysis of altermagnetism", "report": ["VASP calculated it again in r²SCAN, from its magnetic order and with no atom moved. The largest moment in an atom's sphere is 4.14 μB, where it was 4.14.", "Spin symmetry: it isn't an altermagnet, since an inversion takes one spin's atoms to the other's, which makes the two spins' bands the same at every k-point. None of the orders that the ground state searched is one.", "VASP made no search of its own for magnetic orders."], "run_times": {"this_calculation": ["VASP, r²SCAN single point (6 atoms, 75 k-points, spin-polarised, light settings): 3.5 min on 4 vCPUs (AMD EPYC).", "VASP, r²SCAN single point (6 atoms, 480 k-points, spin-polarised): 5.8 min on 16 vCPUs (AMD EPYC).", "Together these used 1.8 vCPU-hours."]}}], "notes_on_the_results": {"notes": ["In the calculated order, spins are opposed in all of the Mn–Mn pairs at 2.88 Å and in all at 3.81 Å. The real crystal's pattern can be another.", "It isn't an altermagnet, since an inversion takes one spin's atoms to the other's, which makes the two spins' bands the same at every k-point. None of the orders that were searched is one."]}}